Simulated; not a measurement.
{"series": "Rh(EtCp)* → Rh* + (EtCp)* (EtCp is ethylcyclopentadienyl, C7H9), on the clean faces of conductors", "what_changes": "the face", "about": "These values are gathered from the members' own records, and the series may have further members that aren't given here. A pair of members is compared in the methods that have both. The methods disagree on it if two put it in opposite orders, each by more than any stated margin, and it's otherwise too close to tell if one is within that margin. Signs are counted likewise. A percentage is null where the mean size is within the margin. Agreement between methods doesn't show that they're right.", "quantities": [{"quantity": "the reaction's energy, in eV", "methods_and_checks": ["Plane-wave PAW DFT. rev-vdW-DF2 made the structures and vibrations, from starts that learned potentials proposed, and r²SCAN+rVV10, optB88-vdW and RPBE are single points on those structures. optB88-vdW is close kin to rev-vdW-DF2, so their agreement shows little, and RPBE has no dispersion, so it binds large fragments too weakly. A star marks what is adsorbed. Each fragment is alone in its cell on a clean face, where a film that grows is crowded and rough. Energies are electronic, with no zero-point energy unless they say so. Against 9 binding energies of H, O and small molecules on Ru, Rh and Ir, derived from measurements, the mean absolute error was 0.33 eV (29% of the mean size) in rev-vdW-DF2, 0.49 (43%) in r²SCAN+rVV10, 0.33 (29%) in optB88-vdW and 0.29 (25%) in RPBE. In rev-vdW-DF2, all of them were too strong. RPBE's error is mostly that of NH₃ and two alkanes, which it binds too weakly or not at all. In rev-vdW-DF2, 7 differences between them of over 0.2 eV (0.61 on average) were 25% off, and 100% had the right sign. So rev-vdW-DF2 missed our pass mark (0.2 eV and 25%, with differences under 50% off and 85% right in sign). Trends between faces are barely tested. No measured case had a halogen, a precursor or a large ligand, or was on Mo or a compound. In all 26 whole reactions that were checked against tabulated enthalpies (of metal halides, carbonyls and RuO₄), all four methods put the way from the gaseous precursor to the film too far uphill, by a mean 1.6 to 1.9 eV a molecule (47% to 57% of the mean size). Their spread doesn't show this error, and how it's shared among the steps is unknown."], "members": [{"member": "Rh(100)", "rev-vdW-DF2": -0.3, "r²SCAN+rVV10": -0.36, "optB88-vdW": -0.24, "RPBE": 0.2}, {"member": "Rh(111)", "rev-vdW-DF2": 0.17, "r²SCAN+rVV10": 0.1, "optB88-vdW": 0.25, "RPBE": 0.88}, {"member": "Rh(211)", "note": "Rh(EtCp)* has a ring that lies on the slab, and holds its Rh by only one carbon, so it's well on the way to splitting.", "rev-vdW-DF2": 0.11, "r²SCAN+rVV10": 0.14, "optB88-vdW": 0.11, "RPBE": 0.12}], "agreement": {"margin": 0.05, "all methods but RPBE": {"on_each_member's_sign": {"agree": 3, "disagree": 0}, "on_each_pair's_order": {"agree": 2, "disagree": 0, "too_close_to_tell": 1}}, "all methods": {"on_each_member's_sign": {"agree": 2, "disagree": 1}, "on_each_pair's_order": {"agree": 1, "disagree": 1, "too_close_to_tell": 1}}, "r²SCAN+rVV10 against rev-vdW-DF2": {"on_each_member's_sign": {"agree": 3, "disagree": 0}, "on_each_pair's_order": {"agree": 2, "disagree": 0, "too_close_to_tell": 1}, "mean_difference": -0.0333, "mean_absolute_difference_as_percent_of_the_mean_size": 27.6, "mean_absolute_difference_in_changes_between_members_as_percent_of_their_mean_size": 21.3}, "optB88-vdW against rev-vdW-DF2": {"on_each_member's_sign": {"agree": 3, "disagree": 0}, "on_each_pair's_order": {"agree": 3, "disagree": 0}, "mean_difference": 0.0467, "mean_absolute_difference_as_percent_of_the_mean_size": 24.1, "mean_absolute_difference_in_changes_between_members_as_percent_of_their_mean_size": 17.0}, "RPBE against rev-vdW-DF2": {"on_each_member's_sign": {"agree": 2, "disagree": 1}, "on_each_pair's_order": {"agree": 2, "disagree": 1}, "mean_difference": 0.407, "mean_absolute_difference_as_percent_of_the_mean_size": 210.3, "mean_absolute_difference_in_changes_between_members_as_percent_of_their_mean_size": 148.9}}}, {"quantity": "the barrier, as the rise from the reactants to the highest of them, the top and the products, in eV", "methods_and_checks": ["Plane-wave PAW DFT. rev-vdW-DF2 made the structures and vibrations, from starts that learned potentials proposed, and r²SCAN+rVV10, optB88-vdW and RPBE are single points on those structures. optB88-vdW is close kin to rev-vdW-DF2, so their agreement shows little, and RPBE has no dispersion, so it binds large fragments too weakly. A star marks what is adsorbed. Each fragment is alone in its cell on a clean face, where a film that grows is crowded and rough. Energies are electronic, with no zero-point energy unless they say so. Against 15 barriers of small molecules on Ru, Rh, Ir and NiAl, derived from measurements (three are those of functionals that match molecular beams, one of them RPBE), the mean absolute error was 0.41 eV (46% of the mean size) in rev-vdW-DF2, 0.50 (55%) in r²SCAN+rVV10, 0.35 (39%) in optB88-vdW and 0.16 (18%) in RPBE. On average rev-vdW-DF2 put the 7 from the gas 0.56 eV (77%) too low, the 5 splittings on the surface 0.29 eV (31%) too low and the 3 recombinations 0.28 eV (22%) too high. In rev-vdW-DF2, 29 differences between them of over 0.2 eV (0.87 on average) were 58% off, and 86% had the right sign. So rev-vdW-DF2 missed our pass mark (0.2 eV and 25%, with differences under 50% off and 85% right in sign). RPBE met it. Trends between faces are barely tested. No measured case had a halogen, a precursor or a large ligand, or was on Mo or a silicide. In all 26 whole reactions that were checked against tabulated enthalpies (of metal halides, carbonyls and RuO₄), all four methods put the way from the gaseous precursor to the film too far uphill, by a mean 1.6 to 1.9 eV a molecule (47% to 57% of the mean size). Their spread doesn't show this error, and how it's shared among the steps is unknown."], "members": [{"member": "Rh(100)", "r²SCAN+rVV10": 0.95, "optB88-vdW": 1.07, "RPBE": 1.72}, {"member": "Rh(111)", "note": "The reactants are still whole on both sides of this saddle, so it only changes how they're bound.", "r²SCAN+rVV10": 1.0, "optB88-vdW": 1.0, "RPBE": 1.59}, {"member": "Rh(211)", "note": "The Rh–C distance is already 2.63 Å in the minimum before this saddle, which is past what counts as a bond. Rh(EtCp)* has a ring that lies on the slab, and holds its Rh by only one carbon, so it's well on the way to splitting.", "r²SCAN+rVV10": 0.62, "optB88-vdW": 0.55, "RPBE": 0.67}]}]}